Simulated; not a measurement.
{"material": "monolayer α-In₂Se₃ (tetrahedral In down) on Ir(110)", "family": "contacts to monolayer semiconductors", "design": {"channel": "tetra-down-In2Se3", "contact": "Ir", "face": "(110)"}, "system": "monolayer α-In₂Se₃ (tetrahedral In down) on Ir(110)", "channel": "α-In₂Se₃ (tetrahedral In down)", "contact": "Ir", "contact_structure": "fcc", "contact_face": "(110)", "method": "One unstrained sheet on a slab of the contact, relaxed in r²SCAN+rVV10 by our DFT code, with 0.1 eV of Gaussian smearing, from a structure that the learned potential PET-MAD had chosen and relaxed. The Fermi level and the electrostatic potential are from r²SCAN+rVV10 single points in our DFT code. The work of separation is from r²SCAN+rVV10 single points on the whole and its two parts, in our DFT code. The free sheet's HSE06 band edges, from our DFT code, with corrections for spin–orbit coupling and the k-mesh from r²SCAN+rVV10 in VASP 6.6.1 (our patched build), are placed by the electrostatic potential at the sheet's innermost atoms. The values are the cells' weighted mean. The sheet can shift the work function even of this contact's underside, so that is taken from a single point on each bare slab, with the contact's atoms left in place, in r²SCAN+rVV10 in our DFT code. The change in the vacuum level is counted from that bare underside too, so it includes any change that the sheet makes by moving the contact's top atoms.", "check_against_measurements": {"summary": "Against published spectra of 18 monolayers on clean conductors (such as those of Bruix et al.), hole barriers were 0.20 eV off (root mean square, and 0.64 at worst), and the change from one channel to another 0.13 eV off, while three monolayer transistors' electron barriers (Xing et al. and Liu et al.) were 0.16 to 0.63 eV under the calculated ones. The change from one contact to another is much less sure: in those spectra it was 0.23 eV off, no better than predicting no change (0.20), and in devices, mostly of thicker flakes that were calculated as one sheet, it was 0.34 eV off against 0.42, a gain that rests on one laboratory's series, with only 5 of 14 large calculated changes measured at half their size or more. One more measured contact gave no result, as its relaxation didn't settle. A later comparison, with one spectrum each of MoSSe, WSSe, PtTe₂, phosphorene, arsenene and PbI₂ (such as that of Sakano et al.), was worse: their hole barriers were 0.38 eV off (0.73 for phosphorene), and a change of channel 0.41 eV, against 0.73 for predicting none. Beyond those, only the dichalcogenides of Mo and W, PtSe₂, InSe and GaSe were compared. The other properties, the metallic compounds and most of the other contacts weren't.", "properties": {"electron barrier": {"bar": "missed, with an error of 0.23 eV in a change of contact in spectra, against 0.20 for predicting no change, though it met the bar in devices and, over all the spectra, for a change of channel", "least_change_taken_as_resolved": "0.45 eV"}, "hole barrier": {"bar": "missed, with an error of 0.23 eV in a change of contact in spectra, against 0.20 for predicting no change, though it met the bar in devices and, over all the spectra, for a change of channel", "least_change_taken_as_resolved": "0.45 eV"}}, "failed": {"a barrier's change between two contacts, against spectra": "an error in a change of 0.23 eV, against a bar of 0.40 and 0.20 for predicting no change, though it beat that against devices"}}, "limits": "This is an ideal, clean and static contact to an undoped sheet, unlike a metal that is evaporated straight onto one. The free sheet's edges are moved rigidly, which leaves out the contact's screening of the gap and the mixing of their states. Barriers read from transistors can be far lower. Only pure Fe, Co and Ni have spin, and no charge density wave is looked for, though a contact's free top layer can relax into one. A thin slab's work function and the change in its vacuum level swing with its thickness, and the sheet can settle differently on each slab. Here the two slabs' changes are 0.06 eV apart (1.3% of the work function).", "notes": ["its edges are moved with the potential at its middle, so once carriers enter a band that lies on one side, the barriers can be off by about 0.3 eV"], "caution": "Some of these results are doubtful; see the notes after them.", "definitions": "The electron barrier is the sheet's conduction edge less the Fermi level, and the hole barrier the Fermi level less its valence edge. The spacing is between the two facing planes of atoms. The work of separation parts the two without letting either relax.", "free_sheet": {"structure": "α", "lattice_A": [4.028, 4.028], "ionisation_energy_eV": 5.498, "electron_affinity_eV": 3.96}, "values": {"electron_barrier_eV": 0.046, "hole_barrier_eV": 1.491, "work_function_of_slab_underside_eV": 5.054, "vacuum_level_change_on_adding_sheet_eV": 0.223, "rigid_work_of_separation_J_per_m2": 2.498, "spacing_between_outer_planes_A": 2.03}, "cells": [{"contact_thickness": "6 planes", "contact_strains": [0.024, -0.0397], "area_A2": 112.4, "weight": 0.5, "values": {"electron_barrier_eV": 0.033, "hole_barrier_eV": 1.504, "work_function_of_slab_underside_eV": 5.064, "vacuum_level_change_on_adding_sheet_eV": 0.255, "rigid_work_of_separation_J_per_m2": 2.438, "spacing_between_outer_planes_A": 2.047}, "largest_force_eV_per_A": 0.036, "structure_from_learned_potential": {"cell_A": [[8.056, 0.0, 0.0], [0.0, 13.953, 0.0], [0.0, 0.0, 29.307]], "symbols": ["Se", "In", "Se", "In", "Se", "Se", "In", "Se", "In", "Se", "Se", "In", "Se", "In", "Se", "Se", "In", "Se", "In", "Se", "Se", "In", "Se", "In", "Se", "Se", "In", "Se", "In", "Se", "Se", "In", "Se", "In", "Se", "Se", "In", "Se", "In", "Se", "Ir", "Ir", "Ir", "Ir", "Ir", "Ir", "Ir", "Ir", "Ir", "Ir", "Ir", "Ir", "Ir", "Ir", "Ir", "Ir", "Ir", "Ir", "Ir", "Ir", "Ir", "Ir", "Ir", "Ir", "Ir", "Ir", "Ir", "Ir", "Ir", "Ir", "Ir", "Ir", "Ir", "Ir", "Ir", "Ir", "Ir", "Ir", "Ir", "Ir", "Ir", "Ir", "Ir", "Ir", "Ir", "Ir", "Ir", "Ir", "Ir", "Ir", "Ir", "Ir", "Ir", "Ir", "Ir", "Ir", "Ir", "Ir", "Ir", "Ir", "Ir", "Ir", "Ir", "Ir", "Ir", "Ir"], "positions_A": [[1.944, 6.316, 15.98], [2.11, 8.645, 17.355], [3.845, 7.307, 19.045], [6.012, 6.261, 20.856], [4.025, 5.032, 22.168], [5.949, 6.225, 15.725], [6.247, 8.717, 17.242], [7.926, 7.404, 18.938], [10.083, 6.239, 20.925], [8.011, 5.072, 22.124], [4.235, 9.764, 15.848], [3.986, 12.185, 17.104], [6.141, 10.92, 18.996], [7.996, 9.817, 20.972], [5.946, 8.592, 22.136], [1.677, 13.352, 15.582], [1.967, 15.489, 17.31], [3.931, 14.508, 19.008], [6.078, 13.255, 20.925], [4.066, 12.114, 22.26], [8.312, 9.819, 15.672], [8.034, 12.09, 17.388], [10.089, 10.871, 19.063], [11.961, 9.823, 20.929], [10.007, 8.571, 22.227], [6.178, 13.32, 15.427], [6.002, 15.572, 17.232], [7.9, 14.409, 19.064], [10.056, 13.293, 21.069], [8.043, 12.101, 22.307], [3.823, 16.679, 15.719], [3.887, 19.023, 17.351], [5.901, 17.943, 18.878], [8.038, 16.641, 20.908], [5.987, 15.576, 22.218], [8.002, 16.786, 15.924], [7.926, 19.079, 17.392], [9.879, 17.807, 18.96], [12.04, 16.666, 20.852], [10.042, 15.623, 22.298], [7.354, 2.545, 13.61], [3.677, 1.277, 13.579], [-0.04, -0.039, 13.705], [6.588, 5.056, 13.567], [2.937, 3.799, 13.587], [5.848, 7.596, 13.577], [2.184, 6.341, 13.606], [5.089, 10.117, 13.612], [1.444, 8.87, 13.575], [4.482, 12.732, 13.668], [0.729, 11.366, 13.606], [1.473, 1.881, 12.323], [5.884, 0.652, 12.293], [2.211, 13.318, 12.327], [0.734, 4.437, 12.324], [5.147, 3.169, 12.314], [-0.015, 6.97, 12.317], [4.391, 5.691, 12.311], [7.301, 9.498, 12.301], [3.631, 8.227, 12.328], [6.574, 12.021, 12.296], [2.929, 10.795, 12.319], [3.662, 1.268, 10.978], [0.0, 0.0, 10.978], [4.394, 12.684, 10.978], [2.929, 3.805, 10.978], [7.323, 2.537, 10.978], [2.197, 6.342, 10.978], [6.591, 5.074, 10.978], [1.465, 8.879, 10.978], [5.859, 7.611, 10.978], [0.732, 11.416, 10.978], [5.126, 10.148, 10.978], [5.859, 0.634, 9.584], [2.197, 13.319, 9.584], [6.591, 12.05, 9.584], [5.126, 3.171, 9.584], [1.465, 1.903, 9.584], [4.394, 5.708, 9.584], [0.732, 4.44, 9.584], [3.662, 8.245, 9.584], [0.0, 6.976, 9.584], [2.929, 10.782, 9.584], [7.323, 9.513, 9.584], [0.0, 0.0, 8.197], [4.394, 12.684, 8.197], [0.732, 11.416, 8.197], [7.323, 2.537, 8.197], [3.662, 1.268, 8.197], [6.591, 5.074, 8.197], [2.929, 3.805, 8.197], [5.859, 7.611, 8.197], [2.197, 6.342, 8.197], [5.126, 10.148, 8.197], [1.465, 8.879, 8.197], [2.197, 13.319, 7.0], [6.591, 12.05, 7.0], [2.929, 10.782, 7.0], [1.465, 1.903, 7.0], [5.859, 0.634, 7.0], [0.732, 4.44, 7.0], [5.126, 3.171, 7.0], [0.0, 6.976, 7.0], [4.394, 5.708, 7.0], [7.323, 9.513, 7.0], [3.662, 8.245, 7.0]]}, "structure_after_dft": {"cell_A": [[8.056, 0.0, 0.0], [0.0, 13.953, 0.0], [0.0, 0.0, 29.307]], "symbols": ["Se", "In", "Se", "In", "Se", "Se", "In", "Se", "In", "Se", "Se", "In", "Se", "In", "Se", "Se", "In", "Se", "In", "Se", "Se", "In", "Se", "In", "Se", "Se", "In", "Se", "In", "Se", "Se", "In", "Se", "In", "Se", "Se", "In", "Se", "In", "Se", "Ir", "Ir", "Ir", "Ir", "Ir", "Ir", "Ir", "Ir", "Ir", "Ir", "Ir", "Ir", "Ir", "Ir", "Ir", "Ir", "Ir", "Ir", "Ir", "Ir", "Ir", "Ir", "Ir", "Ir", "Ir", "Ir", "Ir", "Ir", "Ir", "Ir", "Ir", "Ir", "Ir", "Ir", "Ir", "Ir", "Ir", "Ir", "Ir", "Ir", "Ir", "Ir", "Ir", "Ir", "Ir", "Ir", "Ir", "Ir", "Ir", "Ir", "Ir", "Ir", "Ir", "Ir", "Ir", "Ir", "Ir", "Ir", "Ir", "Ir", "Ir", "Ir", "Ir", "Ir", "Ir", "Ir"], "positions_A": [[2.007, 6.318, 15.971], [2.062, 8.691, 17.303], [4.058, 7.442, 18.978], [5.95, 6.276, 20.864], [3.929, 5.061, 22.098], [6.001, 6.228, 15.706], [6.138, 8.635, 17.325], [8.114, 7.465, 18.99], [9.998, 6.321, 20.869], [7.98, 5.127, 22.136], [4.212, 9.767, 15.832], [4.084, 12.141, 17.188], [6.166, 10.941, 18.986], [8.002, 9.798, 20.883], [5.995, 8.602, 22.164], [1.736, 13.232, 15.374], [1.88, 15.514, 17.257], [3.994, 14.557, 18.917], [6.104, 13.267, 20.884], [4.081, 12.124, 22.158], [8.237, 9.782, 15.592], [8.084, 12.094, 17.292], [10.163, 10.996, 18.986], [12.053, 9.794, 20.886], [10.031, 8.642, 22.165], [6.17, 13.347, 15.426], [5.943, 15.519, 17.212], [7.928, 14.402, 18.924], [10.074, 13.194, 20.869], [8.077, 12.092, 22.218], [3.784, 16.653, 15.673], [3.989, 19.071, 17.352], [5.981, 17.95, 18.921], [8.052, 16.756, 20.837], [6.048, 15.602, 22.15], [7.901, 16.792, 15.9], [8.003, 19.114, 17.336], [9.928, 17.854, 18.909], [12.057, 16.668, 20.832], [10.031, 15.534, 22.124], [7.345, 2.573, 13.608], [3.671, 1.283, 13.622], [-0.05, -0.018, 13.707], [6.582, 5.078, 13.614], [2.956, 3.82, 13.628], [5.851, 7.596, 13.62], [2.189, 6.343, 13.615], [5.101, 10.128, 13.635], [1.441, 8.863, 13.621], [4.456, 12.725, 13.679], [0.741, 11.385, 13.662], [1.462, 1.893, 12.337], [5.878, 0.645, 12.328], [2.204, 13.322, 12.318], [0.736, 4.44, 12.348], [5.133, 3.172, 12.319], [0.002, 6.978, 12.321], [4.385, 5.702, 12.318], [7.31, 9.505, 12.321], [3.651, 8.249, 12.347], [6.585, 12.045, 12.329], [2.94, 10.791, 12.346], [3.662, 1.268, 10.997], [0.0, 0.0, 10.997], [4.394, 12.684, 10.997], [2.929, 3.805, 10.997], [7.323, 2.537, 10.997], [2.197, 6.342, 10.997], [6.591, 5.074, 10.997], [1.465, 8.879, 10.997], [5.859, 7.611, 10.997], [0.732, 11.416, 10.997], [5.126, 10.148, 10.997], [5.859, 0.634, 9.629], [2.197, 13.319, 9.629], [6.591, 12.05, 9.629], [5.126, 3.171, 9.629], [1.465, 1.903, 9.629], [4.394, 5.708, 9.629], [0.732, 4.44, 9.629], [3.662, 8.245, 9.629], [0.0, 6.976, 9.629], [2.929, 10.782, 9.629], [7.323, 9.513, 9.629], [0.0, 0.0, 8.215], [4.394, 12.684, 8.215], [0.732, 11.416, 8.215], [7.323, 2.537, 8.215], [3.662, 1.268, 8.215], [6.591, 5.074, 8.215], [2.929, 3.805, 8.215], [5.859, 7.611, 8.215], [2.197, 6.342, 8.215], [5.126, 10.148, 8.215], [1.465, 8.879, 8.215], [2.197, 13.319, 7.04], [6.591, 12.05, 7.04], [2.929, 10.782, 7.04], [1.465, 1.903, 7.04], [5.859, 0.634, 7.04], [0.732, 4.44, 7.04], [5.126, 3.171, 7.04], [0.0, 6.976, 7.04], [4.394, 5.708, 7.04], [7.323, 9.513, 7.04], [3.662, 8.245, 7.04]]}}, {"contact_thickness": "7 planes", "contact_strains": [0.024, -0.0397], "area_A2": 112.4, "weight": 0.5, "values": {"electron_barrier_eV": 0.059, "hole_barrier_eV": 1.479, "work_function_of_slab_underside_eV": 5.044, "vacuum_level_change_on_adding_sheet_eV": 0.191, "rigid_work_of_separation_J_per_m2": 2.557, "spacing_between_outer_planes_A": 2.013}, "largest_force_eV_per_A": 0.024, "structure_from_learned_potential": {"cell_A": [[8.056, 0.0, 0.0], [0.0, 13.953, 0.0], [0.0, 0.0, 30.958]], "symbols": ["Se", "In", "Se", "In", "Se", "Se", "In", "Se", "In", "Se", "Se", "In", "Se", "In", "Se", "Se", "In", "Se", "In", "Se", "Se", "In", "Se", "In", "Se", "Se", "In", "Se", "In", "Se", "Se", "In", "Se", "In", "Se", "Se", "In", "Se", "In", "Se", "Ir", "Ir", "Ir", "Ir", "Ir", "Ir", "Ir", "Ir", "Ir", "Ir", "Ir", "Ir", "Ir", "Ir", "Ir", "Ir", "Ir", "Ir", "Ir", "Ir", "Ir", "Ir", "Ir", "Ir", "Ir", "Ir", "Ir", "Ir", "Ir", "Ir", "Ir", "Ir", "Ir", "Ir", "Ir", "Ir", "Ir", "Ir", "Ir", "Ir", "Ir", "Ir", "Ir", "Ir", "Ir", "Ir", "Ir", "Ir", "Ir", "Ir", "Ir", "Ir", "Ir", "Ir", "Ir", "Ir", "Ir", "Ir", "Ir", "Ir", "Ir", "Ir", "Ir", "Ir", "Ir", "Ir", "Ir", "Ir", "Ir", "Ir", "Ir", "Ir", "Ir", "Ir", "Ir", "Ir", "Ir"], "positions_A": [[7.072, 1.074, 17.025], [6.504, 3.432, 18.816], [7.92, 1.96, 20.595], [10.162, 1.062, 22.668], [8.016, -0.143, 23.657], [11.006, 1.097, 17.362], [10.65, 3.748, 18.561], [11.863, 2.0, 20.74], [13.99, 1.016, 22.3], [12.132, -0.325, 23.749], [8.127, 4.771, 17.059], [8.25, 6.837, 18.741], [9.655, 5.505, 20.73], [12.054, 4.293, 22.496], [10.016, 3.346, 23.926], [6.177, 7.983, 17.365], [6.423, 10.332, 18.821], [7.879, 8.895, 20.55], [10.025, 7.826, 22.456], [7.981, 6.867, 23.958], [12.778, 4.519, 16.655], [12.278, 6.635, 18.71], [13.838, 5.412, 20.622], [16.044, 4.553, 22.673], [14.092, 3.224, 23.824], [10.222, 7.846, 17.132], [10.456, 10.247, 18.771], [11.931, 8.927, 20.463], [14.064, 7.87, 22.48], [12.046, 6.698, 23.75], [8.497, 11.537, 17.391], [8.928, 13.958, 18.722], [9.904, 12.292, 20.584], [12.044, 11.394, 22.278], [10.095, 10.214, 23.685], [12.462, 11.325, 17.106], [13.069, 13.72, 18.3], [13.894, 12.457, 20.448], [16.163, 11.468, 22.514], [14.068, 10.284, 23.589], [7.306, 2.528, 14.956], [3.605, 1.248, 15.032], [-0.027, 0.006, 14.966], [6.557, 5.057, 15.11], [2.993, 3.858, 15.028], [5.879, 7.65, 14.992], [2.202, 6.364, 14.99], [5.122, 10.16, 14.962], [1.473, 8.912, 14.98], [4.386, 12.697, 14.949], [0.723, 11.427, 14.991], [1.466, 1.92, 13.72], [5.83, 0.626, 13.704], [2.171, 13.311, 13.735], [0.746, 4.445, 13.726], [5.122, 3.162, 13.664], [0.003, 6.966, 13.716], [4.426, 5.748, 13.681], [7.338, 9.526, 13.714], [3.672, 8.259, 13.695], [6.59, 12.048, 13.701], [2.909, 10.776, 13.712], [3.662, 1.268, 12.321], [0.0, 0.0, 12.321], [4.394, 12.684, 12.321], [2.929, 3.805, 12.321], [7.323, 2.537, 12.321], [2.197, 6.342, 12.321], [6.591, 5.074, 12.321], [1.465, 8.879, 12.321], [5.859, 7.611, 12.321], [0.732, 11.416, 12.321], [5.126, 10.148, 12.321], [5.859, 0.634, 10.973], [2.197, 13.319, 10.973], [6.591, 12.05, 10.973], [5.126, 3.171, 10.973], [1.465, 1.903, 10.973], [4.394, 5.708, 10.973], [0.732, 4.44, 10.973], [3.662, 8.245, 10.973], [0.0, 6.976, 10.973], [2.929, 10.782, 10.973], [7.323, 9.513, 10.973], [0.0, 0.0, 9.61], [4.394, 12.684, 9.61], [0.732, 11.416, 9.61], [7.323, 2.537, 9.61], [3.662, 1.268, 9.61], [6.591, 5.074, 9.61], [2.929, 3.805, 9.61], [5.859, 7.611, 9.61], [2.197, 6.342, 9.61], [5.126, 10.148, 9.61], [1.465, 8.879, 9.61], [2.197, 13.319, 8.224], [6.591, 12.05, 8.224], [2.929, 10.782, 8.224], [1.465, 1.903, 8.224], [5.859, 0.634, 8.224], [0.732, 4.44, 8.224], [5.126, 3.171, 8.224], [0.0, 6.976, 8.224], [4.394, 5.708, 8.224], [7.323, 9.513, 8.224], [3.662, 8.245, 8.224], [4.394, 12.684, 7.0], [0.732, 11.416, 7.0], [5.126, 10.148, 7.0], [3.662, 1.268, 7.0], [8.056, 13.953, 7.0], [2.929, 3.805, 7.0], [7.323, 2.537, 7.0], [2.197, 6.342, 7.0], [6.591, 5.074, 7.0], [1.465, 8.879, 7.0], [5.859, 7.611, 7.0]]}, "structure_after_dft": {"cell_A": [[8.056, 0.0, 0.0], [0.0, 13.953, 0.0], [0.0, 0.0, 30.958]], "symbols": ["Se", "In", "Se", "In", "Se", "Se", "In", "Se", "In", "Se", "Se", "In", "Se", "In", "Se", "Se", "In", "Se", "In", "Se", "Se", "In", "Se", "In", "Se", "Se", "In", "Se", "In", "Se", "Se", "In", "Se", "In", "Se", "Se", "In", "Se", "In", "Se", "Ir", "Ir", "Ir", "Ir", "Ir", "Ir", "Ir", "Ir", "Ir", "Ir", "Ir", "Ir", "Ir", "Ir", "Ir", "Ir", "Ir", "Ir", "Ir", "Ir", "Ir", "Ir", "Ir", "Ir", "Ir", "Ir", "Ir", "Ir", "Ir", "Ir", "Ir", "Ir", "Ir", "Ir", "Ir", "Ir", "Ir", "Ir", "Ir", "Ir", "Ir", "Ir", "Ir", "Ir", "Ir", "Ir", "Ir", "Ir", "Ir", "Ir", "Ir", "Ir", "Ir", "Ir", "Ir", "Ir", "Ir", "Ir", "Ir", "Ir", "Ir", "Ir", "Ir", "Ir", "Ir", "Ir", "Ir", "Ir", "Ir", "Ir", "Ir", "Ir", "Ir", "Ir", "Ir", "Ir", "Ir"], "positions_A": [[7.333, 1.249, 17.056], [6.551, 3.378, 18.855], [8.745, 2.147, 20.56], [10.546, 1.096, 22.468], [8.511, -0.209, 23.603], [10.926, 1.019, 17.412], [10.67, 3.432, 18.728], [12.659, 2.39, 20.612], [14.608, 1.035, 22.228], [12.609, -0.207, 23.509], [8.764, 4.826, 16.466], [8.578, 6.773, 18.728], [10.585, 5.891, 20.452], [12.714, 4.314, 22.527], [10.627, 3.367, 23.826], [6.559, 7.988, 17.287], [6.545, 10.346, 18.759], [8.468, 9.108, 20.337], [10.665, 7.823, 22.393], [8.605, 6.812, 23.714], [12.842, 4.504, 16.829], [12.622, 6.709, 18.615], [14.706, 5.74, 20.415], [16.707, 4.491, 22.408], [14.771, 3.245, 23.75], [10.47, 7.89, 17.086], [10.507, 10.219, 18.833], [12.628, 9.194, 20.334], [14.719, 7.913, 22.267], [12.744, 6.724, 23.614], [8.597, 11.504, 17.381], [8.795, 13.786, 18.904], [10.484, 12.431, 20.511], [12.658, 11.454, 22.136], [10.784, 10.166, 23.623], [12.494, 11.099, 17.065], [13.228, 13.77, 17.505], [14.328, 12.896, 19.996], [16.887, 11.42, 22.422], [14.711, 10.34, 23.414], [7.314, 2.519, 15.012], [3.634, 1.26, 15.066], [-0.008, -0.019, 15.024], [6.581, 5.055, 15.131], [2.991, 3.831, 15.118], [5.866, 7.622, 15.033], [2.174, 6.356, 15.113], [5.128, 10.124, 15.004], [1.473, 8.903, 15.037], [4.424, 12.674, 15.099], [0.746, 11.424, 15.028], [1.478, 1.905, 13.759], [5.845, 0.625, 13.758], [2.203, 13.324, 13.79], [0.736, 4.441, 13.71], [5.103, 3.161, 13.752], [-0.008, 6.979, 13.74], [4.418, 5.721, 13.774], [7.33, 9.514, 13.766], [3.656, 8.232, 13.754], [6.6, 12.056, 13.756], [2.921, 10.766, 13.734], [3.662, 1.268, 12.376], [0.0, 0.0, 12.376], [4.394, 12.684, 12.376], [2.929, 3.805, 12.376], [7.323, 2.537, 12.376], [2.197, 6.342, 12.376], [6.591, 5.074, 12.376], [1.465, 8.879, 12.376], [5.859, 7.611, 12.376], [0.732, 11.416, 12.376], [5.126, 10.148, 12.376], [5.859, 0.634, 11.032], [2.197, 13.319, 11.032], [6.591, 12.05, 11.032], [5.126, 3.171, 11.032], [1.465, 1.903, 11.032], [4.394, 5.708, 11.032], [0.732, 4.44, 11.032], [3.662, 8.245, 11.032], [0.0, 6.976, 11.032], [2.929, 10.782, 11.032], [7.323, 9.513, 11.032], [0.0, 0.0, 9.683], [4.394, 12.684, 9.683], [0.732, 11.416, 9.683], [7.323, 2.537, 9.683], [3.662, 1.268, 9.683], [6.591, 5.074, 9.683], [2.929, 3.805, 9.683], [5.859, 7.611, 9.683], [2.197, 6.342, 9.683], [5.126, 10.148, 9.683], [1.465, 8.879, 9.683], [2.197, 13.319, 8.282], [6.591, 12.05, 8.282], [2.929, 10.782, 8.282], [1.465, 1.903, 8.282], [5.859, 0.634, 8.282], [0.732, 4.44, 8.282], [5.126, 3.171, 8.282], [0.0, 6.976, 8.282], [4.394, 5.708, 8.282], [7.323, 9.513, 8.282], [3.662, 8.245, 8.282], [4.394, 12.684, 7.078], [0.732, 11.416, 7.078], [5.126, 10.148, 7.078], [3.662, 1.268, 7.078], [8.056, 13.953, 7.078], [2.929, 3.805, 7.078], [7.323, 2.537, 7.078], [2.197, 6.342, 7.078], [6.591, 5.074, 7.078], [1.465, 8.879, 7.078], [5.859, 7.611, 7.078]]}}], "notes_on_the_results": {"notes": ["in the first cell, the atoms of the sheet's lowest plane lie from 1.74 to 2.33 Å over the contact's top plane, and the barriers are means over places that differ by up to 0.17 eV", "in the second cell, the atoms of the sheet's lowest plane lie from 1.41 to 2.35 Å over the contact's top plane, and the barriers are means over places that differ by up to 0.21 eV", "the sheet is polar, so its ionisation energy and affinity are those of the side that faces the contact; on the free sheet's far side the vacuum level differs from that side's by +1.36 eV, in r²SCAN+rVV10", "in the slab's own method the sheet's conduction edge lies at −0.12 eV from the Fermi level, so with 0.1 eV of smearing electrons enter that band and hold the Fermi level there; the electron barrier uses HSE06's edge with its spin–orbit shift, which lies at +0.17 eV from that one", "a bond in the sheet has changed by over 10%, so the barriers only say where the free sheet's edges would lie"]}, "run_times": ["starting structure from the learned potential PET-MAD, 2 runs (106 to 117 atoms): 192 to 200 s each on 16 vCPUs (AMD EPYC).", "r²SCAN+rVV10 relaxation in our DFT code, 3 runs (106 to 117 atoms): 818 to 3,528 s each on 60 vCPUs (AMD EPYC).", "r²SCAN+rVV10 single point in our DFT code, 2 runs (106 to 117 atoms): 211 to 306 s each on 60 vCPUs (AMD EPYC).", "r²SCAN+rVV10 single points on the whole and its two parts in our DFT code, 2 runs (106 to 117 atoms): 218 to 296 s each on 60 vCPUs (AMD EPYC).", "single point in r²SCAN+rVV10, in our DFT code, 2 runs (66 to 77 atoms): 131 to 180 s each on 16 vCPUs (AMD EPYC, Intel Xeon)."]}